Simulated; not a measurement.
{"formula": "ScPd6Sn", "space_group": "P4/mmm", "property": "Bader charges", "method": {"name": "r²SCAN, with Bader's analysis of the density", "program": "our DFT code", "known_error": "In our tests on over 100 crystals, our DFT code's and VASP's mean charges of an element differed by 0.01 e in the median, and by about 0.3 e at most, in perchlorates, where our DFT code's match a calculation with all the electrons."}, "notes": ["A Bader charge is not an oxidation state: in a salt it's usually smaller, and in an alloy it also counts how the atoms share the space.", "Our own script averages the atoms' charges, and gives any maximum of the density on a bond between two like atoms of a non-metal or metalloid to those atoms.", "Electrons between the atoms, as in an electride, count as an atom's unless the density has a maximum there.", "The values leave out spin–orbit coupling."], "structure": {"cell": {"a": 5.628, "c": 4.003}, "sites": [["Sc", "1a", 0, 0, 0], ["Pd", "2f", 0, 0.5, 0], ["Pd", "4k", 0.2487, 0.2487, 0.5], ["Sn", "1c", 0.5, 0.5, 0]], "relaxed_in": "r²SCAN", "starting_structure": "a calculated one from the Alexandria database"}, "values": {"mean_charges_e": {"Sc": 1.67, "Pd": -0.43, "Sn": 0.88}, "mean_basin_volumes_Å3": {"Sc": 9.9, "Pd": 16.9, "Sn": 15.4}}, "ground_state": {"method": "r²SCAN", "program": "our DFT code", "energy_above_hull_meV_per_atom": 1, "magnetic_order": "none"}, "run_times": {"this_property": ["Our DFT code, r²SCAN single point with Bader charges (8 atoms, 686 k-points): 22 s on 4 vCPUs (AMD EPYC)."]}}